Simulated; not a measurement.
{"subject": "Diffusion of one Ni adatom on bare β-Si₃N₄(0001)", "series": ["Adatoms on bare β-Si₃N₄(0001), in which the adatom changes", "Ni adatoms on bare faces of compounds and semiconductors, in which the substrate changes"], "substrate": "The cell has H₁₈N₆₀Si₄₅ and one adatom, in 13.16 × 13.16 Å at 120°, and is 22.8 Å high. The slab was cut from the bulk crystal, with five atomic planes. Its lowest layers are held at the bulk's places, and their cut bonds are capped with H. Its top was annealed with the learned potential PET-MAD-S 1.6, and r²SCAN+rVV10 then chose among several forms. Its lattice constants are r²SCAN+rVV10's. This is the cleaved face, whose threefold Si and twofold N atoms have states in the gap. The crystal's own narrow channels run straight through the slab, to its held back. So a structure in which the slab's atoms have moved far can count some of that gain as binding. The clean slab was relaxed in each semilocal method, also from one random shake, which found nothing lower by over 0.02 eV.", "method": {"r²SCAN+rVV10": "Plane-wave PAW in the DFT code, with a cutoff of 510 eV (the middle of a smooth one), 2 × 2 k-points centred on Γ, Gaussian smearing of 0.01 eV extrapolated to zero, and a dipole correction. Spin is collinear, with a free moment. Each site and saddle is converged to 0.03 eV/Å on DFT's own forces, and each saddle's DFT curvature along its path is negative or nearly zero, unless a doubt says otherwise. Forces had an SCF tolerance of 1e-6 eV an atom, which is looser than the default. Each energy had the default, and the program's search for lower electronic states.", "rev-vdW-DF2": "Converged in the same way in the same cell, with a cutoff of 510 eV. Its points began at r²SCAN+rVV10's, and it had no search of its own for other sites or paths.", "PBEsol": "Converged in the same way in the same cell, with a cutoff of 510 eV. r²SCAN+rVV10's points didn't give its barriers, so it had a search of its own, from those paths.", "HSE06+D3(BJ)": "Single points on r²SCAN+rVV10's structures, at 510 eV, with the search for lower electronic states. D3 has its published weights, under which its coefficients can jump along a path, so the barriers are HSE06's without it. Only each route's highest saddle was repeated.", "search": "The learned potential PET-OMat-S v1.0.0, corrected to this case's 128 r²SCAN+rVV10 points, proposed the structures. From 17 unlike places it found 3 sites and traced 3 paths between sites. Exchange with the surface's atoms isn't covered. Every energy here is DFT's, but which sites a saddle joins, and the stability of each point in other directions, rest on that corrected potential. One more round let routes stop at minima beneath the surface that lie above the lowest site, and gave no clearly lower route on the corrected potential.", "left_out": "The energies have no zero-point or thermal part, and no spin–orbit coupling. The cell is neutral, and the surface has no defects but those named."}, "known_errors": ["Against 87 measured barriers on flat faces, mostly of metals, r²SCAN+rVV10's median error is 26% (0.08 eV), more often too high than too low, which misses our mark of 20%. Between cases that share an adatom or a substrate and differ by over 0.1 eV, it has the right order in 169 of 186 pairs, with a mean error of 47% of the mean difference. The measurements have errors too, and those of different laboratories sometimes differ severalfold. Only 9 of them aren't on metals (Ge(001), Si(001), TiO2(110), graphene), and there the median error is 31% (0.09 eV), or 26% in PBEsol.", "Against 26 measured adsorption energies of metal atoms, nearly all on metals, r²SCAN+rVV10's median error is 26% (0.53 eV; always guessing the measured median gives 15%), and it binds too strongly in 21. That misses our mark of 10%.", "A harder search from other starts, begun on another potential, was made for 19 random cases of this sort (4 slower ones, on the less symmetric faces above all, had not ended, and may do worse). It changed 1 of 18 barriers by over 0.03 eV (+0.12 eV), and 3 more had a value in only one of the searches. Rearranged structures are only met by chance, and it met one over 0.1 eV below the usual search's lowest in 4 of those cases. In one its lowest site was 0.1 eV (3%) lower.", "Thicker or wider slabs of this sort weren't tried with an adatom."], "meanings": "An adsorption energy is from the clean slab and the free atom, and is negative where the atom binds. A barrier for hopping is the highest saddle on the lowest route that was found from the adatom's lowest site to a copy of it, less that site's energy. A structure counts as rearranged, and not as a site, if an atom of the slab has left its place, or if the adatom lies over 2 Å below where it would touch the slab from above (by covalent radii).", "doubts": ["Some of these results are doubtful; see the notes after them."], "energies_eV": {"barrier for hopping, in the easiest direction": {"r²SCAN+rVV10": 1.362, "rev-vdW-DF2": 1.551, "PBEsol": 1.774, "HSE06": 1.09}, "adsorption energy": {"r²SCAN+rVV10": -4.461, "rev-vdW-DF2": -4.534, "PBEsol": -5.119, "HSE06+D3(BJ)": -3.96}}, "agreement_between_methods": ["The barrier for hopping spans 0.684 eV among these 4 methods, or 47% of their mean size.", "The adsorption energy spans 1.159 eV among these 4 methods, or 26% of their mean size.", "They agree on the sign of each energy that more than one of them gives."], "rates_per_second": {"about": "At 25, 100, 250 and 400 °C, for crossing one copy of that saddle from the site that its barrier counts from, by transition-state theory with no tunnelling or recrossing. Every method takes r²SCAN+rVV10's prefactors, which treat the adatom alone, on a held slab, as a quantum harmonic oscillator. The prefactors haven't been checked against measurements, and an error of 0.1 eV in a barrier changes a rate 49-fold at 25 °C and 5.6-fold at 400 °C.", "hopping, in the easiest direction": {"prefactor": "5.4e12, 5.3e12, 5.2e12, 5.2e12 (from vibrations of 3.4, 6.3 and 8.1 THz at the site, and 5.0 and 6.7 THz across the saddle)", "r²SCAN+rVV10": "5.1e-11, 2.1e-6, 3.9e-1, 3.3e2", "rev-vdW-DF2": "3.2e-14, 5.9e-9, 5.9e-3, 1.3e1", "PBEsol": "5.5e-18, 5.8e-12, 4.2e-5, 2.7e-1", "HSE06": "2.0e-6, 1.0e-2, 1.6e2, 3.6e4", "fastest_over_slowest": "3.6e11, 1.7e9, 3.9e6, 1.3e5"}}, "routes_in_r²SCAN+rVV10": {"barrier for hopping, in the easiest direction": "Routes of this height span the whole plane. On the corrected potential one of them has 4 moves, of 0.9, 2.7, 2.5 and 2.8 Å, and advances by (0.0, 7.6) Å."}, "sites_and_saddles_in_r²SCAN+rVV10": {"lowest site": {"nearest_neighbours_A": "1 N at 1.93, 1 N at 1.94, 1 Si at 2.22", "height_over_the_clean_slab's_outermost_atom_A": 0.25, "most_displaced_atom_of_the_slab": "Si, by 0.36 Å", "adatom's_Bader_charge_e": 0.6, "adatom's_Hirshfeld_moment_muB": 0.9, "highest_filled_and_lowest_empty_level_at_the_sampled_k_points_from_the_vacuum_eV": {"r²SCAN+rVV10": [-5.32, -4.25], "HSE06+D3(BJ)": [-5.56, -3.38]}, "atoms_around_the_adatom_A": "Ni 0.00 0.00 0.00; N -1.71 -0.70 -0.53; N 1.85 -0.29 -0.53; Si 1.14 -1.81 -0.60; Si -2.58 0.75 -0.48; N -0.25 2.77 -0.48; N 0.20 -2.01 -2.03; Si -1.50 -1.67 -1.93; Si 2.61 0.39 -1.90; Si 1.33 2.92 -0.75; N -2.29 1.60 -1.98; N 2.04 2.04 -2.00; Si -1.20 2.94 -1.89; N 2.15 -3.21 -0.24; N -1.97 -0.82 -3.40; N 2.13 -0.43 -3.40; Si 1.15 -1.87 -3.44"}, "saddle of the hop": {"energy_over_the_lowest_site_eV": 1.362, "nearest_neighbours_A": "1 N at 1.93, 1 N at 2.07, 1 Si at 2.46, 1 N at 2.67, 1 N at 2.73, 1 Si at 2.78", "height_over_the_clean_slab's_outermost_atom_A": 0.38, "most_displaced_atom_of_the_slab": "Si, by 0.39 Å", "adatom's_Bader_charge_e": 0.67, "adatom's_Hirshfeld_moment_muB": 1.0, "highest_filled_and_lowest_empty_level_at_the_sampled_k_points_from_the_vacuum_eV": {"r²SCAN+rVV10": [-4.65, -3.69], "HSE06+D3(BJ)": [-5.25, -3.29]}, "adatom's_rough_share_of_the_motion_along_the_path": 0.85, "atoms_around_the_adatom_A": "Ni 0.00 0.00 0.00; N -1.68 -0.73 -0.62; N 0.45 0.24 -2.01; Si -1.31 0.04 -2.08; N 2.36 -1.11 -0.59; N 0.71 2.57 -0.58; Si 1.48 -1.19 -2.04; Si 1.17 1.84 -2.03; N -1.92 1.67 -2.13; N 0.40 -2.53 -2.12; Si -2.76 -2.03 -0.52; Si -0.08 -3.57 -0.85; Si -2.58 2.53 -0.81; N 2.89 1.58 -2.10; N -1.73 -3.54 -0.39; N -1.77 -0.75 -3.55; Si -0.05 3.98 -0.83"}, "other site 1": {"energy_over_the_lowest_site_eV": 1.876, "nearest_neighbours_A": "1 N at 1.97, 1 N at 2.01, 1 Si at 2.23, 1 Si at 2.37", "height_over_the_clean_slab's_outermost_atom_A": 0.39, "most_displaced_atom_of_the_slab": "N, by 0.77 Å", "adatom's_Bader_charge_e": 0.25, "adatom's_Hirshfeld_moment_muB": 0.02, "highest_filled_and_lowest_empty_level_at_the_sampled_k_points_from_the_vacuum_eV": {"r²SCAN+rVV10": [-5.12, -4.72]}, "atoms_around_the_adatom_A": "Ni 0.00 0.00 0.00; N -0.94 -1.64 -0.56; N 1.24 1.46 -0.60; Si -1.70 1.28 -0.64; Si -0.50 -0.94 -2.12; N 1.23 -0.79 -2.09; N -1.19 0.61 -2.21; Si 1.87 0.82 -2.09; Si 0.63 2.97 -0.81; N -1.02 2.96 -0.39; Si -1.78 -3.03 -0.80; N -3.34 1.46 -0.59; Si 2.39 -2.04 -2.05; N 3.58 -1.58 -0.84; N -0.94 -1.82 -3.56; N 1.45 1.64 -3.57"}}, "in_the_other_searches": {"PBEsol": {"lowest site": {"nearest_neighbours_A": "1 N at 1.98, 1 N at 2.08, 1 N at 2.20, 1 Si at 2.36, 1 Si at 2.39", "size_of_the_adatom's_moment_muB": 0.0}, "saddle of the easiest hop": {"nearest_neighbours_A": "1 N at 1.90, 1 N at 2.02, 1 Si at 2.39, 1 N at 2.64, 1 N at 2.66, 1 Si at 2.73", "size_of_the_adatom's_moment_muB": 0.8}}}, "clean_surface": {"band_edges_on_a_Γ_centred_3x3_mesh_from_the_vacuum_eV": {"r²SCAN+rVV10": [-6.19, -3.34], "HSE06+D3(BJ)": [-6.75, -3.02]}, "the_same_at_the_k_points_of_the_adatom's_runs,_which_can_miss_the_edges": {"r²SCAN+rVV10": [-6.19, -3.35], "HSE06+D3(BJ)": [-6.75, -3.03]}}, "free_atom": {"moment_muB": {"r²SCAN+rVV10": 2.0, "rev-vdW-DF2": 2.0, "PBEsol": 2.0, "HSE06+D3(BJ)": 2.0}}, "notes_on_the_results": {"doubts": ["At the other site 1 an atom far from the adatom has moved by 0.6 Å, so its energy probably depends on the cell's size.", "For the free atom, the program warned in rev-vdW-DF2 that it couldn't confirm the electronic state as the lowest.", "For the saddle of the hop, the program warned in HSE06+D3(BJ) of changed filling.", "The methods give the adatom unlike spins at its lowest site, with 0.9 μB in r²SCAN+rVV10, 0.0 μB in rev-vdW-DF2, 0.0 μB in PBEsol and 1.0 μB in HSE06+D3(BJ)."]}, "run_times": ["r²SCAN+rVV10 relaxation of a clean slab (123 atoms): 97 s on 16 vCPUs (AMD EPYC).", "search for sites and paths on the learned potential PET-OMat-S v1.0.0 (124 atoms): 111 s on 16 vCPUs (Intel Xeon).", "r²SCAN+rVV10 single points that steer the search in the DFT code, 7 runs (124 atoms): 238 to 688 s each on 16 vCPUs (AMD EPYC, Intel Xeon).", "search for sites and paths on the learned potential PET-OMat-S v1.0.0, corrected to the DFT points so far, 12 runs (124 atoms): 111 to 8,305 s each on 16 vCPUs (AMD EPYC, Intel Xeon).", "r²SCAN+rVV10 points that settle a minimum, and its search for lower states, in the DFT code, 7 runs (124 atoms): 330 to 2,001 s each on 16 vCPUs (AMD EPYC, Intel Xeon).", "r²SCAN+rVV10 points that settle a saddle, and its search for lower states, in the DFT code, 7 runs (124 atoms): 698 to 7,780 s each on 16 vCPUs (AMD EPYC, Intel Xeon).", "r²SCAN+rVV10 single point of a clean slab, with the search for lower states, in the DFT code (123 atoms): 93 s on 16 vCPUs (AMD EPYC).", "r²SCAN+rVV10 states of a free atom in the DFT code (1 atoms): 150 s on 8 vCPUs (AMD EPYC).", "r²SCAN+rVV10 single point of a clean slab, for its band edges, in the DFT code (123 atoms): 9 s on one H200.", "r²SCAN+rVV10 single points for the adatom's vibrations in the DFT code, 2 runs (124 atoms): 429 to 541 s each on 16 vCPUs (AMD EPYC 9755, Intel Xeon 6975P-C).", "rev-vdW-DF2 relaxation of a clean slab, 2 runs (123 atoms): 43 to 146 s each on 16 vCPUs (AMD EPYC).", "rev-vdW-DF2 single point of a clean slab, with the search for lower states, in the DFT code (123 atoms): 86 s on 16 vCPUs (AMD EPYC).", "rev-vdW-DF2 states of a free atom in the DFT code (1 atoms): 324 s on 8 vCPUs (AMD EPYC).", "rev-vdW-DF2 points that settle a minimum, and its search for lower states, in the DFT code (124 atoms): 524 s on 16 vCPUs (AMD EPYC).", "rev-vdW-DF2 points that settle a saddle, and its search for lower states, in the DFT code (124 atoms): 980 s on 16 vCPUs (Intel Xeon).", "PBEsol relaxation of a clean slab, 2 runs (123 atoms): 29 to 96 s each on 16 vCPUs (AMD EPYC).", "PBEsol single point of a clean slab, with the search for lower states, in the DFT code (123 atoms): 79 s on 16 vCPUs (AMD EPYC).", "PBEsol states of a free atom in the DFT code (1 atoms): 27 s on 8 vCPUs (AMD EPYC).", "PBEsol points that settle a minimum, and its search for lower states, in the DFT code, 2 runs (124 atoms): 324 to 864 s each on 16 vCPUs (AMD EPYC, Intel Xeon).", "PBEsol points that settle a saddle, and its search for lower states, in the DFT code, 3 runs (124 atoms): 388 to 1,886 s each on 16 vCPUs (AMD EPYC, Intel Xeon).", "PBEsol single points that steer the search in the DFT code, 6 runs (124 atoms): 52 to 314 s each on 16 vCPUs (AMD EPYC, Intel Xeon).", "HSE06+D3(BJ) single point of a clean slab, with the search for lower states, in the DFT code (123 atoms): 34 s on one H100.", "HSE06+D3(BJ) states of a free atom in the DFT code (1 atoms): 253 s on 8 vCPUs (AMD EPYC).", "HSE06+D3(BJ) single point of a clean slab, for its band edges, in the DFT code (123 atoms): 9 s on one H100.", "HSE06+D3(BJ) single points, with the search for lower states, in the DFT code (124 atoms): 90 s on one H100."]}